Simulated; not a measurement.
{"formula": "NbVMn", "space_group": "Imma", "property": "plasma frequency and Fermi velocity", "method": {"name": "r²SCAN", "program": "The DFT code and BoltzTraP2 26.3.1", "known_error": "In our tests on 28 metals, its plasma frequencies missed the measured ones by 13% in the median and were mostly too high, most of all in the magnets Fe and FeSn, at 1.7 and 2.6 times the measured."}, "notes": ["BoltzTraP2 interpolated the bands from 2289 irreducible k-points. The sums over the Fermi surface are at 300 K, without spin–orbit coupling, averaged over magnetic domains. The plasma frequency is Drude's, unscreened. All electrons are taken to have one mean free path λ, which isn't calculated. Correlations that make electrons heavier are left out.", "These are the figures of the magnetic order that is given, and can change much with that order.", "The remaining notes are on the crystal's structure and ground state.", "r²SCAN can give a metal moments that are too large, or that the real one lacks, and can choose the wrong order."], "caution": "The crystal's structure or ground state is in some doubt; see the notes after the results.", "values": {"plasma_frequency_eV": 2.48, "rms_fermi_velocity_1e5_m_per_s": 2.45, "resistivity_times_mean_free_path_1e-16_ohm_m2": 20.7, "lowest_plasma_frequency_eV": 2.2, "highest_plasma_frequency_eV": 2.66, "resistivity_times_mean_free_path_along_best_axis_1e-16_ohm_m2": 18.6, "resistivity_times_mean_free_path_along_worst_axis_1e-16_ohm_m2": 24.7}, "structure": {"cell": {"a": 4.947, "b": 5.068, "c": 6.935}, "sites": [["Nb", "4e", 0, 0.25, 0.6271], ["V", "4c", 0.25, 0.25, 0.25], ["Mn", "4a", 0, 0, 0]], "relaxed_in": "r²SCAN", "starting_structure": "a calculated one from the Alexandria database"}, "ground_state": {"method": "r²SCAN", "program": "dft", "energy_above_hull_meV_per_atom": 48, "magnetic_order": "antiferromagnetic"}, "notes_on_the_results": {"notes": ["The plasma frequency is 2.66 eV along c, 2.57 along b and 2.20 along a, with a root mean square of 2.48. On their own k-mesh, these sums have 0.57 states per eV and atom at the Fermi level.", "The resistivity times λ is 18.6 × 10⁻¹⁶ Ω m² along c, 19.8 along b and 24.7 along a, with a harmonic mean of 20.7.", "The remaining notes are on the crystal's structure and ground state.", "In its magnetic order, a distortion strains the crystal by up to 0.4%, which is averaged out in the structure that is given."]}, "run_times": {"this_property": ["r²SCAN single point with band energies, 12 runs (12 atoms, 500 k-points, spin-polarised): from 32 s (bands at 480 k-points) to 1.7 min (bands at 320 k-points) on 16 vCPUs, summing to 12 min.", "BoltzTraP2, band interpolation and Boltzmann transport, 4 runs (12 atoms, 16 bands): from 6 s (322 irreducible k-points) to 25 s (2,289 irreducible k-points) on 4 vCPUs (Intel Xeon), summing to 50 s.", "Together these used 3.4 vCPU-hours."]}}